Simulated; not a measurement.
{"formula": "MnRhTe4", "space_group": "P2/m", "property": "one free layer's structure and bands, and the energy to peel it off the crystal", "method": {"name": "r²SCAN+rVV10", "program": "dft", "known_error": "Layers with moments or a Hubbard U are all but untested against measurement, and in our tests of r²SCAN+rVV10 on others its exfoliation energies lay within the wide scatter of measurements for three crystals and 35% under the one measurement for a fourth, and of gapless layers only graphene has been compared, whose work function it put 0.3 eV too low."}, "notes": ["Energies are for each Å² that the layer has in the crystal.", "The layer's values leave out spin–orbit coupling.", "The free layer keeps the order of spins that it has within the crystal, though the crystal as a whole is antiferromagnetic, and no other was tried.", "r²SCAN can give a metal moments that the real one lacks, so the layer's may be false, and so may the bands that it has with them.", "The shortest contact between the crystal's layers is Te–Te.", "The layer was relaxed with about 14 Å of vacuum between its images, keeping its symmetry, and wasn't tested for distortions or unstable vibrations. Its cell is converged to about 0.3% by its stress, with any steps made between relaxations in fixed cells.", "The space group and the ground state are the bulk crystal's, as are the sizes of the errors in the later notes, though their warnings about the method hold for the layer too.", "The remaining notes are on the crystal's structure and ground state.", "r²SCAN+rVV10 can give a metal moments that are too large, or that the real one lacks, and can choose the wrong order."], "caution": "Some of these results are doubtful; see the notes after them.", "structure": {"free_layer": {"layer_group_in_its_standard_setting": "p2/m11", "cell": {"a": 3.766, "b": 6.426, "gamma": 90.0}, "columns": ["element", "x", "y", "height_Å", "moment_within_its_sphere_μB"], "atoms": [["Mn", 0.0, 0.0, 0.0, 3.39], ["Rh", 0.5, 0.5, 0.0, -0.01], ["Te", 0.5, 0.8322, -1.575, -0.11], ["Te", 0.0, 0.3392, -1.556, -0.07], ["Te", 0.0, 0.6608, 1.556, -0.07], ["Te", 0.5, 0.1678, 1.575, -0.12]], "relaxed_in": "r²SCAN+rVV10"}, "bulk_crystal": {"cell": {"a": 5.564, "b": 3.953, "c": 6.868, "beta": 90.03}, "sites": [["Mn", "1a", 0, 0, 0], ["Rh", "1f", 0, 0.5, 0.5], ["Te", "2m", 0.2507, 0, 0.3402], ["Te", "2n", 0.2531, 0.5, 0.8263]], "relaxed_in": "r²SCAN+rVV10", "starting_structure": "a calculated one from the Alexandria database"}}, "values": {"exfoliation_energy_meV_per_Å2": 28.9, "exfoliation_energy_meV_per_atom": 131, "exfoliation_energy_without_relaxing_the_layer_meV_per_Å2": 38.3, "layer_band_gap_eV": 0.0, "layer_states_at_fermi_level_per_eV_per_atom": 0.34, "layer_work_function_eV": 5.06, "layer_magnetic_order": "ferromagnetic", "layer_net_moment_μB_per_formula_unit": 2.85, "layer_thickness_between_outermost_nuclei_Å": 3.15, "layer_strain_when_freed_percent": {"least": -6.4, "greatest": -4.7}, "layer_spacing_in_the_crystal_Å": 5.56, "shortest_contact_between_layers_Å": 3.54}, "ground_state": {"method": "r²SCAN+rVV10", "program": "dft", "energy_above_hull_meV_per_atom": 32, "magnetic_order": "antiferromagnetic"}, "notes_on_the_results": {"notes": ["The layer's energy falls unusually far as it relaxes. That may mean that its electrons have settled in another state than the crystal's, and then its values are false."]}, "run_times": {"this_property": ["r²SCAN+rVV10 single point, 13 runs (spin-polarised): from 14 s (6 atoms, 135 k-points, cell with vacuum) to 2.5 min (12 atoms, 672 k-points) on 16 vCPUs (AMD EPYC), summing to 20 min.", "r²SCAN+rVV10 relaxation in a fixed cell, 9 runs (6 atoms, 112 k-points, spin-polarised, cell with vacuum): from 17 s to 22 s (both of those: 4 steps) on 16 vCPUs (AMD EPYC), summing to 2.9 min.", "r²SCAN+rVV10 single point with band energies (6 atoms, 135 k-points, bands at 161 k-points, spin-polarised, cell with vacuum): 29 s on 16 vCPUs (AMD EPYC).", "Together these used 6.2 vCPU-hours."]}}